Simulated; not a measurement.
{"formula": "(VO)2P2O7", "space_group": "Pbcn", "property": "phonon spectrum", "method": {"name": "harmonic phonons by finite displacements in r²SCAN+U", "program": "The DFT code for the forces and phonopy 4.13 for the interpolation, with our own scripts for the force constants and sums", "known_error": "In our tests of r²SCAN on magnetic insulators, mostly with a U, the highest optical frequency at Γ, without any longitudinal shift, was typically 1% from the measured one and at worst 35% (17 crystals), and the entropy, which lacks the spins' part, up to 22% too low (4)."}, "notes": ["The force constants are from frozen waves at 8 distinct wavevectors, on a superlattice that is at least 14 Å across.", "The LO–TO splitting is from Born charges and ε∞ found by perturbation theory with PBEsol+U, on the crystal as relaxed in PBEsol+U, with a U of 2.4 eV on V, so the longitudinal modes and the highest frequency are less sure than the rest.", "The optical frequencies at Γ are without the shift of the longitudinal modes.", "The sums over the modes are given whether or not the crystal survives to each temperature, and leave out anharmonicity, thermal expansion and the spins' part.", "An instability between the calculated wavevectors could be missed, as could a weak one to a uniform strain.", "The Debye temperature is that of a Debye spectrum with the same mean frequency, and can lie far from the usual one, which rests on the sound waves.", "The dispersion's lines are in the reciprocal axes of the conventional cell, and run from Γ up to the wave that doubles the primitive cell. A point with * is interpolated, which is least sure for the lowest branches, and can make a real mode imaginary. At ζ = 0 the longitudinal modes have their shift for that direction. Only the lowest and the highest modes are listed, and … stands for the rest.", "Wavevectors q are in the reciprocal axes of the conventional cell.", "The remaining notes are on the crystal's structure and ground state.", "The measured crystal that matches it was made under high pressure, and may be only metastable at normal pressure.", "r²SCAN+U can choose the wrong magnetic order, or give one to a crystal that really has none.", "A U can give moments to a compound with one d electron that really has none, as it does the metal SrVO₃, and VO₂, whose ions really pair."], "values": {"has_imaginary_modes": false, "highest_frequency_cm-1": 1297, "optical_frequencies_at_gamma_cm-1": [87, 88, 92, 98, 99, 113, 128, 136, 137, 145, 146, 149, 151, 153, 154, 157, 162, 164, 166, 171, 172, 190, 193, 195, 211, 220, 223, 226, 227, 228, 228, 235, 238, 239, 248, 249, 251, 255, 256, 268, 276, 276, 278, 278, 281, 281, 282, 294, 295, 309, 314, 317, 317, 320, 324, 326, 329, 336, 338, 340, 341, 347, 349, 349, 349, 352, 354, 358, 362, 372, 373, 380, 384, 385, 386, 395, 399, 405, 405, 408, 408, 423, 424, 427, 432, 435, 441, 442, 445, 451, 454, 458, 465, 499, 503, 518, 537, 540, 542, 552, 557, 564, 569, 570, 582, 595, 603, 611, 614, 619, 627, 633, 645, 726, 738, 740, 747, 854, 855, 859, 861, 925, 934, 938, 947, 969, 977, 990, 1008, 1013, 1013, 1022, 1028, 1038, 1045, 1083, 1086, 1104, 1108, 1109, 1112, 1117, 1122, 1132, 1135, 1142, 1146, 1156, 1172, 1187, 1192, 1214, 1227], "highest_longitudinal_frequency_at_gamma_cm-1": 1297, "frequencies_at_zone_boundary_cm-1": {"q = (0, 1/2, 0)": [66, 66, 90, 90, 107, 107, 114, 114, 116, 116, 134, 134, 152, 152, 154, 154, 159, 159, 160, 160, 162, 162, 169, 169, 177, 177, 182, 182, 202, 202, 202, 202, 218, 218, 250, 250, 255, 255, 261, 261, 266, 266, 271, 271, 274, 274, 276, 276, 283, 283, 297, 297, 310, 310, 315, 315, 317, 317, 332, 332, 338, 338, 342, 342, 352, 352, 355, 355, 362, 362, 362, 362, 369, 369, 369, 369, 403, 403, 404, 404, 411, 411, 415, 415, 425, 425, 428, 428, 435, 435, 450, 450, 453, 453, 467, 467, 498, 498, 521, 521, 547, 547, 556, 556, 564, 564, 579, 579, 603, 603, 609, 609, 623, 623, 639, 639, 731, 731, 748, 748, 854, 854, 860, 860, 931, 931, 942, 942, 992, 992, 999, 999, 1013, 1013, 1037, 1037, 1043, 1043, 1084, 1084, 1108, 1108, 1115, 1115, 1131, 1131, 1137, 1137, 1143, 1143, 1179, 1179, 1210, 1210, 1212, 1212], "q = (0, 0, 1/2)": [70, 70, 72, 72, 91, 91, 109, 109, 119, 119, 127, 127, 131, 131, 153, 153, 159, 159, 167, 167, 173, 173, 198, 198, 209, 209, 209, 209, 213, 213, 228, 228, 230, 230, 234, 234, 236, 236, 242, 242, 252, 252, 262, 262, 277, 277, 277, 277, 284, 284, 296, 296, 299, 299, 300, 300, 319, 319, 323, 323, 330, 330, 337, 337, 350, 350, 353, 353, 359, 359, 367, 367, 372, 372, 383, 383, 391, 391, 398, 398, 405, 405, 406, 406, 416, 416, 424, 424, 433, 433, 439, 439, 444, 444, 447, 447, 517, 517, 524, 524, 553, 553, 570, 570, 578, 578, 592, 592, 600, 600, 612, 612, 627, 627, 634, 634, 722, 722, 727, 727, 927, 927, 932, 932, 940, 940, 955, 955, 956, 956, 975, 975, 1005, 1005, 1013, 1013, 1081, 1081, 1090, 1090, 1112, 1112, 1117, 1117, 1129, 1129, 1133, 1133, 1146, 1146, 1181, 1181, 1182, 1182, 1207, 1207], "q = (1/2, 0, 0)": [73, 73, 108, 108, 109, 109, 112, 112, 119, 119, 142, 142, 153, 153, 154, 154, 157, 157, 166, 166, 170, 170, 176, 176, 182, 182, 186, 186, 204, 204, 215, 215, 218, 218, 220, 220, 253, 253, 253, 253, 254, 254, 263, 263, 274, 274, 283, 283, 290, 290, 300, 300, 310, 310, 314, 314, 319, 319, 332, 332, 338, 338, 343, 343, 345, 345, 350, 350, 355, 355, 359, 359, 368, 368, 372, 372, 394, 394, 400, 400, 408, 408, 410, 410, 423, 423, 441, 441, 441, 441, 449, 449, 459, 459, 484, 484, 507, 507, 530, 530, 546, 546, 548, 548, 555, 555, 575, 575, 612, 612, 619, 619, 625, 625, 642, 642, 732, 732, 743, 743, 856, 856, 860, 860, 929, 929, 943, 943, 972, 972, 999, 999, 1020, 1020, 1030, 1030, 1033, 1033, 1083, 1083, 1108, 1108, 1113, 1113, 1119, 1119, 1128, 1128, 1142, 1142, 1145, 1145, 1194, 1194, 1287, 1287], "q = (1/2, 1/2, 0)": [89, 89, 93, 93, 97, 97, 103, 103, 116, 116, 130, 130, 140, 140, 148, 148, 155, 155, 173, 173, 179, 179, 180, 180, 185, 185, 191, 191, 211, 211, 213, 213, 219, 219, 241, 241, 251, 251, 254, 254, 256, 256, 266, 266, 275, 275, 278, 278, 288, 288, 295, 295, 309, 309, 312, 312, 331, 331, 337, 337, 339, 339, 342, 342, 350, 350, 355, 355, 359, 359, 363, 363, 366, 366, 369, 369, 396, 396, 406, 406, 411, 411, 414, 414, 416, 416, 426, 426, 435, 435, 443, 443, 454, 454, 455, 455, 502, 502, 529, 529, 544, 544, 549, 549, 559, 559, 577, 577, 614, 614, 620, 620, 624, 624, 647, 647, 731, 731, 743, 743, 856, 856, 859, 859, 931, 931, 942, 942, 1002, 1002, 1004, 1004, 1009, 1009, 1012, 1012, 1042, 1042, 1081, 1081, 1109, 1109, 1112, 1112, 1120, 1120, 1126, 1126, 1142, 1142, 1147, 1147, 1194, 1194, 1279, 1279], "q = (0, 1/2, 1/2)": [100, 100, 100, 100, 112, 112, 112, 112, 129, 129, 129, 129, 148, 148, 148, 148, 159, 159, 159, 159, 167, 167, 167, 167, 188, 188, 188, 188, 224, 224, 224, 224, 230, 230, 230, 230, 239, 239, 239, 239, 265, 265, 265, 265, 278, 278, 278, 278, 290, 290, 290, 290, 299, 299, 299, 299, 315, 315, 315, 315, 339, 339, 339, 339, 354, 354, 354, 354, 364, 364, 364, 364, 381, 381, 381, 381, 401, 401, 401, 401, 408, 408, 408, 408, 416, 416, 416, 416, 432, 432, 432, 432, 445, 445, 445, 445, 517, 517, 517, 517, 561, 561, 561, 561, 587, 587, 587, 587, 607, 607, 607, 607, 630, 630, 630, 630, 724, 724, 724, 724, 929, 929, 929, 929, 952, 952, 952, 952, 957, 957, 957, 957, 1009, 1009, 1009, 1009, 1083, 1083, 1083, 1083, 1114, 1114, 1114, 1114, 1138, 1138, 1138, 1138, 1164, 1164, 1164, 1164, 1196, 1196, 1196, 1196], "q = (1/2, 0, 1/2)": [111, 111, 111, 111, 117, 117, 117, 117, 132, 132, 132, 132, 145, 145, 145, 145, 164, 164, 164, 164, 181, 181, 181, 181, 195, 195, 195, 195, 202, 202, 202, 202, 232, 232, 232, 232, 243, 243, 243, 243, 259, 259, 259, 259, 276, 276, 276, 276, 285, 285, 285, 285, 304, 304, 304, 304, 313, 313, 313, 313, 334, 334, 334, 334, 352, 352, 352, 352, 359, 359, 359, 359, 377, 377, 377, 377, 396, 396, 396, 396, 407, 407, 407, 407, 428, 428, 428, 428, 436, 436, 436, 436, 451, 451, 451, 451, 518, 518, 518, 518, 562, 562, 562, 562, 578, 578, 578, 578, 619, 619, 619, 619, 627, 627, 627, 627, 724, 724, 724, 724, 929, 929, 929, 929, 945, 945, 945, 945, 973, 973, 973, 973, 1002, 1002, 1002, 1002, 1079, 1079, 1079, 1079, 1111, 1111, 1111, 1111, 1124, 1124, 1124, 1124, 1143, 1143, 1143, 1143, 1230, 1230, 1230, 1230], "q = (1/2, 1/2, 1/2)": [112, 112, 112, 112, 118, 118, 118, 118, 124, 124, 124, 124, 138, 138, 138, 138, 157, 157, 157, 157, 173, 173, 173, 173, 199, 199, 199, 199, 221, 221, 221, 221, 232, 232, 232, 232, 247, 247, 247, 247, 255, 255, 255, 255, 274, 274, 274, 274, 289, 289, 289, 289, 311, 311, 311, 311, 312, 312, 312, 312, 334, 334, 334, 334, 348, 348, 348, 348, 366, 366, 366, 366, 380, 380, 380, 380, 397, 397, 397, 397, 408, 408, 408, 408, 416, 416, 416, 416, 435, 435, 435, 435, 443, 443, 443, 443, 519, 519, 519, 519, 560, 560, 560, 560, 577, 577, 577, 577, 619, 619, 619, 619, 632, 632, 632, 632, 724, 724, 724, 724, 928, 928, 928, 928, 951, 951, 951, 951, 962, 962, 962, 962, 1011, 1011, 1011, 1011, 1076, 1076, 1076, 1076, 1112, 1112, 1112, 1112, 1123, 1123, 1123, 1123, 1144, 1144, 1144, 1144, 1229, 1229, 1229, 1229]}, "dispersion_cm-1": {"(ζ, 0, 0)": {"ζ = 0": [0, 0, 0, 87, 88, 92, 98, 99, 113, 128, 136, 137, 145, 146, 149, 151, 153, "…", 1172, 1187, 1214, 1227, 1297], "ζ = 1/4*": [38, 58, 76, 95, 104, 105, 106, 111, 118, 122, 133, 133, 144, 144, 146, "…", 1171, 1182, 1194, 1263, 1296], "ζ = 1/2": [73, 73, 108, 108, 109, 109, 112, 112, 119, 119, 142, 142, 153, 153, 154, 154, 157, 157, 166, 166, 170, 170, 176, 176, 182, 182, 186, 186, 204, 204, "…", 1128, 1128, 1142, 1142, 1145, 1145, 1194, 1194, 1287, 1287]}, "(0, ζ, 0)": {"ζ = 0": [0, 0, 0, 87, 88, 92, 98, 99, 113, 128, 136, 137, 145, 146, 149, 151, 153, "…", 1184, 1192, 1201, 1214, 1227], "ζ = 1/4*": [34, 50, 63, 94, 94, 97, 100, 111, 120, 125, 131, 136, 143, 145, 151, "…", 1183, 1199, 1204, 1213, 1223], "ζ = 1/2": [66, 66, 90, 90, 107, 107, 114, 114, 116, 116, 134, 134, 152, 152, 154, 154, 159, 159, 160, 160, 161, 161, 169, 169, 177, 177, 182, 182, 202, 202, "…", 1137, 1137, 1143, 1143, 1179, 1179, 1210, 1210, 1212, 1212]}, "(0, 0, ζ)": {"ζ = 0": [0, 0, 0, 87, 88, 92, 98, 99, 113, 129, 136, 137, 145, 146, 149, 151, 153, "…", 1172, 1187, 1192, 1214, 1228], "ζ = 1/4*": [40, 41, 64, 85, 89, 91, 92, 107, 113, 125, 130, 133, 133, 144, 144, "…", 1175, 1189, 1193, 1203, 1221], "ζ = 1/2": [70, 70, 72, 72, 91, 91, 109, 109, 119, 119, 127, 127, 131, 131, 153, 153, 159, 159, 167, 167, 173, 173, 198, 198, 209, 209, 209, 209, 213, 213, "…", 1133, 1133, 1146, 1146, 1181, 1181, 1182, 1182, 1207, 1207]}}, "density_of_states": {"bin_width_cm-1": 100, "percent_of_modes": [2, 15, 16, 17, 11, 8, 5, 3, 1, 6, 5, 9, 2]}, "mean_frequency_cm-1": 508, "mean_frequency_by_element_cm-1": {"V": 336, "P": 645, "O": 516}, "debye_temperature_of_the_mean_frequency_K": 975, "widest_gap_cm-1": 106, "branch_groups": [{"branches": 96, "range_cm-1": [0, 486], "kinetic_energy_percent": {"O": 70, "V": 22}}, {"branches": 20, "range_cm-1": [498, 647], "kinetic_energy_percent": {"O": 68, "P": 26}}, {"branches": 4, "range_cm-1": [721, 748], "kinetic_energy_percent": {"P": 63, "O": 36}}, {"branches": 20, "range_cm-1": [854, 1090], "kinetic_energy_percent": {"O": 75, "P": 16}}, {"branches": 16, "range_cm-1": [1104, 1297], "kinetic_energy_percent": {"O": 71, "P": 28}}], "zero_point_energy_meV_per_atom": 94.5, "vibrational_free_energy_meV_per_atom": {"50 K": 94, "100 K": 94, "200 K": 87, "298 K": 75, "600 K": 8, "1000 K": -133}, "vibrational_entropy_J_per_K_mol_atoms": {"50 K": 0.6, "100 K": 2.9, "200 K": 9.0, "298 K": 14.6, "600 K": 27.8, "1000 K": 39.4}, "isochoric_heat_capacity_J_per_K_mol_atoms": {"50 K": 1.6, "100 K": 5.6, "200 K": 12.1, "298 K": 16.0, "600 K": 21.4, "1000 K": 23.5}, "isochoric_specific_heat_at_298_K_J_per_g_K": 0.675, "mean_on_site_force_constant_N_per_m": {"V": 482, "P": 999, "O": 358}, "rms_displacement_along_one_axis_at_298_K_Å": {"V": 0.063, "P": 0.063, "O": 0.088}, "rms_displacement_along_one_axis_at_0_K_Å": {"V": 0.037, "P": 0.038, "O": 0.057}, "rms_displacement_by_axis_at_298_K_Å": {"V": {"a": 0.06, "b": 0.063, "c": 0.065}, "P": {"a": 0.063, "b": 0.056, "c": 0.068}, "O": {"a": 0.088, "b": 0.087, "c": 0.089}}}, "structure": {"cell": {"a": 8.396, "b": 9.525, "c": 7.448}, "sites": [["V", "8d", 0.1905, 0.0036, 0.0352], ["P", "8d", -0.0023, 0.2993, 0.543], ["O", "4c", 0, 0.6625, 0.25], ["O", "8d", 0.0001, 0.1368, 0.5282], ["O", "8d", 0.1554, 0.3524, 0.0358], ["O", "8d", 0.1446, 0.3641, 0.4626], ["O", "8d", 0.1808, 0.0316, 0.2489]], "relaxed_in": "r²SCAN+U (U = 1 eV on V)", "starting_structure": "a measured one from the Crystallography Open Database"}, "ground_state": {"method": "r²SCAN+U", "program": "dft", "energy_above_hull_meV_per_atom": 7, "magnetic_order": "antiferromagnetic"}, "notes_on_the_results": {"notes": ["The zone's boundary is listed only where a wave doubles the cell. The softest mode there has 47% of its kinetic energy on O, 34% on V and 19% on P, and moves the atoms mostly along c.", "The forces are those of its calculated antiferromagnetic order at 0 K."]}, "run_times": {"this_property": ["r²SCAN+U single point, 181 runs (spin-polarised): from 62 s (52 atoms, 64 k-points) to 9.5 min (104 atoms, 32 k-points) on 16 vCPUs, summing to 10 h.", "PBEsol+U single point, 3 runs (52 atoms, spin-polarised): from 15 s (3×3×3 k-mesh) to 45 s (72 k-points) on 16 vCPUs (AMD EPYC), summing to 85 s.", "PBEsol+U search for the lowest filling of the orbitals (52 atoms, 4 k-points, spin-polarised, light settings): 33 s on 4 vCPUs (AMD EPYC).", "PBEsol+U relaxation (52 atoms, 3×3×3 k-mesh, spin-polarised, 6 steps): 40 s on 16 vCPUs (AMD EPYC).", "PBEsol+U single point with band energies, 2 runs (52 atoms, 72 k-points, spin-polarised): 68 s (bands at 38 k-points) and 90 s (bands at 44 k-points) on 16 vCPUs (AMD EPYC).", "PBEsol+U DFPT permittivity and Born charges with their ground state (52 atoms, 36 k-points, further k-points of its own for the field's response, spin-polarised): 2.5 min on 16 vCPUs (AMD EPYC).", "phonopy, phonon spectrum and thermal properties from given force constants (52 atoms): 25 s on 4 vCPUs (Intel Xeon).", "phonopy, phonon density of states from given force constants (52 atoms): 3 s on 4 vCPUs (Intel Xeon).", "phonopy, phonon dispersion from given force constants (52 atoms): 3 s on 4 vCPUs (Intel Xeon).", "Together these used 169 vCPU-hours."]}}